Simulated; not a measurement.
{"formula": "C8H24Ge4MnN2S10", "space_group": "I-4", "property": "surface energy and band edges", "of": {"face": "(0 0 1)", "terminations": ["4 H, with 2 C (out of C2S) at 0.62 Å, 2 H at 1.25 Å, N (out of MnN) at 1.48 Å and 2 H at 1.71 Å beneath it as cut", "Mn (out of MnN), with S (out of C2S) at 0.94 Å, 2 S at 1.10 Å and 4 H at 2.07 Å beneath it as cut"]}, "method": {"name": "r²SCAN+rVV10 on a slab", "program": "dft"}, "notes": ["The cut isn't flat, but goes round some atoms.", "The cut breaks 2.3 Mn–S (2.42 Å) bonds per nm², for the two new faces together.", "The slab's two sides differ, so its energy and stress are their means, and any pair of numbers is in the order of the terminations.", "The slab is bare and stoichiometric. A learned potential (PET-OMat) chose its cut.", "The remaining notes are on the crystal's structure and ground state.", "Without a U, the gap in r²SCAN+rVV10 of a compound with moments on an open d shell can be several times too narrow.", "r²SCAN+rVV10 can choose the wrong magnetic order, or give one to a crystal that really has none."], "caution": "Some of these results are doubtful; see the notes after them.", "structure": {"cell": {"a": 9.403, "c": 14.201}, "sites": [["N", "2a", 0, 0, 0], ["N", "2c", 0, 0.5, 0.25], ["H", "8g", 0.0386, 0.1485, 0.1053], ["H", "8g", 0.0812, 0.1392, 0.8967], ["H", "8g", 0.0577, 0.3578, 0.1444], ["H", "8g", 0.0561, 0.7148, 0.2342], ["H", "8g", 0.0974, 0.3723, 0.3532], ["H", "8g", 0.0834, 0.7934, 0.016], ["Mn", "2b", 0, 0, 0.5], ["Ge", "8g", 0.0734, 0.3233, 0.6606], ["C", "8g", 0.0345, 0.6237, 0.189], ["C", "8g", 0.0503, 0.8814, 0.0608], ["S", "4f", 0, 0.5, 0.5659], ["S", "8g", 0.1076, 0.7562, 0.7477], ["S", "8g", 0.1679, 0.1555, 0.5778]], "relaxed_in": "r²SCAN+rVV10", "starting_structure": "a calculated one from the Materials Project", "slab": {"atoms": 196, "thickness_A": 28.4, "surface_cell": {"a": 9.4, "b": 9.4, "gamma": 90.0}}}, "values": {"mean_surface_energy_J_per_m2": null, "ionisation_energy_eV": null, "electron_affinity_eV": null}, "ground_state": {"method": "r²SCAN+rVV10", "program": "dft", "energy_above_hull_meV_per_atom": 52, "magnetic_order": "antiferromagnetic"}, "notes_on_the_results": {"notes": ["As cut, the slab has an electric field inside, from a polar cut or from charge that passes between its sides, and it wasn't relaxed. Another termination of this face needn't have one. Such a field tilts a slab's levels, and makes its energy depend on its thickness. So its figures are unreliable, and none is given as a value.", "The remaining notes are on the crystal's structure and ground state.", "The spins lie 9.4 Å or more apart and hardly couple, so they would be paramagnetic at all but the lowest temperatures."], "on_the_method": {"known_error": "None applies, since it gives no value."}}, "run_times": {"this_property": ["The learned potential PET-OMat, first guess at the structure, which DFT may not use (98 atoms): 15 s on 4 vCPUs (Intel Xeon).", "The learned potential PET-OMat, screening and relaxations of candidate slabs, 6 runs: from 11 s (at most 96 atoms) to 19 min (at most 200 atoms, 4 faces) on 16 vCPUs, summing to 54 min.", "r²SCAN+rVV10 single point, 14 runs (spin-polarised): from 15 s (98 atoms, 16 k-points) to 26 min (196 atoms, 36 k-points, cell with vacuum) on 16 vCPUs, summing to 74 min.", "r²SCAN+rVV10 single point, 3 runs (294 atoms, 20 k-points, spin-polarised, cell with vacuum): 16 to 37 min each on 32 vCPUs (Intel Xeon), summing to 71 min.", "r²SCAN+rVV10 relaxation in a fixed cell, 3 runs (196 atoms, spin-polarised, cell with vacuum): from 16 min (4 k-points, 12 steps) to 39 min (9 k-points, 19 steps) on 16 vCPUs (Intel Xeon), summing to 76 min.", "r²SCAN+rVV10 relaxation in a fixed cell (294 atoms, 9 k-points, spin-polarised, cell with vacuum, 10 steps): 26 min on 32 vCPUs (Intel Xeon).", "r²SCAN+rVV10 single point with band energies (294 atoms, 20 k-points, bands at 14 k-points, spin-polarised, cell with vacuum): 30 min on 32 vCPUs (Intel Xeon).", "r²SCAN+rVV10 single point with band energies (98 atoms, 8 k-points, bands at 1 k-point, spin-polarised): 38 s on 16 vCPUs (Intel Xeon).", "HSE06 single point with band energies (98 atoms, 4 k-points, bands at 1 k-point, spin-polarised): 79 s on 32 vCPUs (Intel Xeon).", "HSE06 single point (196 atoms, 4 k-points, spin-polarised, cell with vacuum): 36 min on 16 vCPUs (Intel Xeon).", "Together these used 133 vCPU-hours.", "These runs were for 5 cuts of its faces together."]}}